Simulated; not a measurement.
{"formula": "In2GeSe", "space_group": "I-42d", "property": "point defect", "of": {"defect": "Mg on In's site"}, "method": {"name": "DD-RSH-CAM supercell at one k-point, with the atoms held where r²SCAN+rVV10 left them after a search in PBEsol, and corrected for its size", "program": "VASP 6.6.1, with our DFT code for the band gap and the permittivities, and pydefect 0.10.1 for the correction", "known_error": "Four deep acceptors' levels were 0.4 to 1.2 eV deeper than measured."}, "notes": ["Those differ slightly, which adds to the error of any difference between the runs, and can by itself fail a check.", "Charges from +1 to −1 were calculated, in a supercell of 48 atoms whose images lie 11.5 Å apart. There, at one mean-value k-point, away from Γ, VASP relaxed eight defect structures with PBEsol, and then, with r²SCAN+rVV10, the best at each charge that the defect held. A relaxation stops, often at its first step in the second functional, once it is predicted to gain under 4 meV more in the first or 8 meV in the second, and that gain is counted. One that runs out of steps may have up to 50 meV left. The size correction (after Kumagai and Oba) uses a static permittivity of 15.5 to 17.1 by axis, from our DFT code's perturbation theory with r²SCAN. That functional gives this crystal a direct gap of only 0.24 eV, so the permittivity is a rough one, from a coarse k-mesh that avoids the points of high symmetry.", "This Mg has no valence electron left to give once the defect's charge is −1, so at +1 the further holes are on the host's atoms. Only the nearest neighbours are listed, so longer bonds may be left out."], "caution": "Some of these results are doubtful; see the notes after them.", "values": {"host_band_gap_eV": 0.55, "stable_charges": [0, -1], "further_charges_may_be_stable": true, "transition_levels": [{"charges": "0/-1", "above_valence_band_eV": null, "below_conduction_band_eV": null}]}, "structure": {"cell": {"a": 6.122, "c": 12.458}, "sites": [["In", "8d", 0.2283, 0.25, 0.125], ["Ge", "4a", 0, 0, 0], ["Se", "4b", 0, 0, 0.5]], "relaxed_in": "r²SCAN+rVV10", "starting_structure": "a calculated one from the Alexandria database"}, "ground_state": {"method": "r²SCAN+rVV10", "program": "our DFT code", "energy_above_hull_meV_per_atom": 15, "magnetic_order": "none"}, "notes_on_the_results": {"notes": ["VASP then ran DD-RSH-CAM on three of the defect's structures and on the perfect cell, with the atoms held. Those are the states that were stable in r²SCAN or might become so, and the hybrid hasn't tested any other charge. The valence-band top is the perfect cell's highest level, moved by r²SCAN's step from its k-point to the true top, and the gap of 0.5 eV is DD-RSH-CAM's by our DFT code. DD-RSH-CAM's share of exact exchange falls from 100% at short range to 7% at long range, which is the inverse of the crystal's electronic permittivity, and is half way between at 0.4 Å.", "A carrier is widely spread in the hybrid. In so small a cell its exchange with itself and the size correction then make its level too deep, so that isn't settled. In our tests such acceptors came out 0.15 to 0.35 eV deeper than measured.", "A charge of +1 isn't counted, since its last carriers are probably the band's own, which only so small a cell holds near the defect.", "As the Fermi level rises through the gap, the defect's charge seems to go from +1 to 0, then −1. (+1/0) isn't settled, and came out 0.03 eV above the valence-band top and 0.51 eV below the conduction-band bottom. (0/−1) isn't settled, and came out 0.35 eV above the valence-band top and 0.20 eV below the conduction-band bottom.", "Counting from the valence-band top, the study from r²SCAN+rVV10's energies, in HSE06's gap of 0.5 eV, has (0/−1) at 0.15 eV. That puts (0/−1) 0.33 eV below HSE06's conduction-band bottom.", "At a charge of −1, it has 2 Ge at 2.58 Å and 2 Se at 2.60 Å, where In had 2 Ge at 2.59 Å and 2 Se at 2.74 Å, and lies 0.4 Å off the site. At a charge of 0, with one unpaired electron and 45% of the atoms' spin on two Ge, it has 2 Se at 2.58 Å and 2 Ge at 2.61 to 2.68 Å, where In had 2 Ge at 2.59 Å and 2 Se at 2.74 Å, and lies 0.4 Å off the site. At a charge of +1, it has 2 Se at 2.56 Å and 2 Ge at 2.62 to 2.76 Å, where In had 2 Ge at 2.59 Å and 2 Se at 2.74 Å, and lies 0.5 Å off the site.", "At a charge of +1 and 0 a carrier has a wide orbital, which in so small a cell gains up to 0.13 eV too much by exchange with itself, so it may be bound that much less.", "The remaining notes are on the crystal's structure and ground state.", "In r²SCAN+rVV10, a gap as narrow as this crystal's is often half the real one, or less."]}, "run_times": {"this_property": ["Our DFT code, r²SCAN DFPT permittivity and Born charges with their ground state (8 atoms, 200 k-points, 10×10×10 k-mesh for the density and further k-points of its own for the field's response): 5.5 min on 4 vCPUs (Intel Xeon Platinum 8488C).", "Our DFT code, RPA@r²SCAN dielectric matrix at one q-point with its ground state (8 atoms, 4 k-points, 974 empty bands, 150 eV screening cutoff): 23 s on 16 vCPUs (AMD EPYC).", "Our DFT code, DD-RSH-CAM single point (8 atoms, 75 k-points): 55 s on 16 vCPUs (AMD EPYC).", "Our DFT code, DD-RSH-CAM's screened stand-in single point with band energies, 2 runs (8 atoms, 75 k-points): 92 s (bands at 1 k-point) and 99 s (bands at 3 k-points) on 16 vCPUs (AMD EPYC).", "Our DFT code, r²SCAN single point, 2 runs (8 atoms): 6 s (36 k-points) and 12 s (200 k-points) on 4 vCPUs (AMD EPYC).", "Our DFT code, r²SCAN single point with band energies, 4 runs (8 atoms): from 7 s (75 k-points, bands at 4 k-points) to 19 s (5×5×5 k-mesh, bands at 70 k-points) on 4 vCPUs, summing to 47 s.", "Our DFT code, HSE06 single point with band energies, 2 runs (8 atoms, 75 k-points): 56 s (bands at 1 k-point) and 68 s (bands at 3 k-points) on 16 vCPUs (AMD EPYC).", "Our DFT code, r²SCAN DFPT permittivity and Born charges with their ground state (8 atoms, 32 k-points): 7.5 min on 4 vCPUs (Intel Xeon 6975P-C).", "Our DFT code, r²SCAN DFPT Γ-point phonons with their ground state (8 atoms, 32 k-points): 12 min on 4 vCPUs (Intel Xeon 6975P-C).", "pydefect, finite-size charge corrections, 10 runs: 2 to 3 s each on 4 vCPUs, summing to 23 s.", "Its runs, timed or not, include those on the perfect crystal, and the semilocal search for the defect's structures."]}}